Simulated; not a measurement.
{"formula": "Ba2Ga5Ge3", "space_group": "Ibam", "property": "relaxed structure and formation energy", "method": {"name": "r²SCAN", "program": "dft", "known_error": "On alloys and other crystals with few anions or none in our tests, it missed measured formation enthalpies by 0.05 eV per atom and volumes by 1.5% on average. Its competing phases and elements may have used any of our builds. Put on one zero, their energies agreed within 0.13 meV per atom in nine of ten, but about one magnetic run in fifty ended in another state."}, "notes": ["A learned potential took the relaxation's first steps, and DFT finished it. No distortion of lower symmetry was looked for, except any that an order of spins or orbitals brings, so the crystal may be unstable against one.", "The hull is built from a list of measured and predicted phases of these elements, in the same method. Most of those were relaxed by a learned potential and then loosely by DFT, which in a few left the potential's cell as it was.", "The states at the Fermi level are averaged over about 0.1 eV.", "A label such as Ga1 counts that element's sites, in the structure's order.", "The formation energy is relative to bcc Ba, α-Ga and diamond Ge.", "Our list of phases has no other structure of this formula, so none was compared."], "structure": {"cell": {"a": 10.091, "b": 13.485, "c": 6.723}, "sites": [["Ba", "8j", 0.2499, 0.3744, 0], ["Ga", "4a", 0, 0, 0.25], ["Ga", "8g", 0, 0.2493, 0.25], ["Ga", "8j", 0.1199, 0.627, 0], ["Ge", "4b", 0.5, 0, 0.25], ["Ge", "8j", 0.123, 0.1232, 0]], "relaxed_in": "r²SCAN", "before_relaxation": {"source": "a calculated one from the Alexandria database", "space_group": "Ibam", "cell": {"a": 10.216, "b": 13.594, "c": 6.825}, "sites": [["Ba", "8j", 0.2494, 0.3747, 0], ["Ga", "4a", 0, 0, 0.25], ["Ga", "8g", 0, 0.2489, 0.25], ["Ga", "8j", 0.1195, 0.6273, 0], ["Ge", "4b", 0.5, 0, 0.25], ["Ge", "8j", 0.1228, 0.1237, 0]]}}, "values": {"formation_energy_eV_per_atom": -0.428, "energy_above_hull_meV_per_atom": 66, "cohesive_energy_eV_per_atom": 3.42, "band_gap_eV": 0.0, "states_at_fermi_level_per_eV_per_atom": 0.28, "unenhanced_sommerfeld_coefficient_mJ_per_K2_per_mol_of_atoms": 0.66, "density_g_per_cm3": 6.11, "volume_Å3_per_atom": 22.87, "magnetic_order": "none", "dimensions_of_bonding": 3, "is_polar": false, "nearest_neighbours_Å": {"Ga–Ge": 2.6, "Ga–Ga": 2.66, "Ba–Ga": 3.46}, "neighbours": {"Ba": "11 Ga at 3.46 to 3.73 Å and 7 Ge at 3.47 to 3.77 Å", "Ga1": "4 Ge at 2.67 Å, 4 Ga at 3.36 Å and 4 Ba at 3.47 Å", "Ga2": "2 Ga at 2.66 Å, 2 Ge at 2.69 Å and 4 Ba (2 at 3.46 and 2 at 3.47 Å) [3 more Ga at 3.36 Å]", "Ga3": "3 Ge (1 at 2.60 and 2 at 2.69 Å), 2 Ga at 2.66 Å and 5 Ba at 3.59 to 3.73 Å", "Ge1": "4 Ga at 2.69 Å, 2 Ge at 3.36 Å and 4 Ba at 3.47 Å [2 more Ga at 3.38 Å]", "Ge2": "5 Ga (1 at 2.60, 2 at 2.67 and 2 at 2.69 Å) and 5 Ba at 3.59 to 3.77 Å"}, "lowest_mixture_of_other_formulas": [{"formula": "BaGa2Ge2", "space_group": "Pnma", "share_of_atoms": 0.75, "formation_energy_eV_per_atom": -0.49, "structure_is_by_analogy": true}, {"formula": "BaGa4", "space_group": "I4/mmm", "share_of_atoms": 0.25, "formation_energy_eV_per_atom": -0.509, "structure_is_from": "the Materials Project"}], "energy_above_that_mixture_meV_per_atom": 66}, "notes_on_the_results": {"notes": ["The relaxed crystal is itself among the listed phases, one from Alexandria.", "No moments survive from a start with parallel spins.", "Its electrons could fill whole bands, but these overlap the next by at least 1.11 eV."]}, "run_times": {"relaxation_and_ground_state": ["The learned potential PET-MAD, first guess at the structure, which DFT may not use (20 atoms): 11 s on 4 vCPUs (Intel Xeon).", "r²SCAN single point, 2 runs (20 atoms): 11 s (96 k-points, light settings) and 13 s (24 k-points, spin-polarised) on 4 vCPUs (AMD EPYC).", "r²SCAN single point, 2 runs (20 atoms): 13 s (96 k-points, spin-polarised, light settings) and 14 s (192 k-points) on 16 vCPUs (AMD EPYC).", "r²SCAN relaxation (20 atoms, 96 k-points, 5 steps): 17 s on 16 vCPUs (AMD EPYC).", "r²SCAN single point with band energies (20 atoms, 96 k-points, bands at 116 k-points): 27 s on 16 vCPUs (AMD EPYC).", "Together these used 21 vCPU-minutes."]}}